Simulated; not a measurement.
{"material": "amorphous Si₃₇Te₄₀Se₂₃", "nominal_atomic_percent": {"Se": 23.0, "Si": 37.0, "Te": 40.0}, "how_its_cells_were_made": "A learned potential (a NEP) cooled 6 melts of about 100 atoms (starting temperature 1200 K) at 0.7 K/ps, under 0.3 GPa, and another, PET-MAD, annealed them. VASP, in r²SCAN+rVV10 without spin, then relaxed each glass's atoms and volume at 0 K. The melts were cooled under a load, which was chosen to bring six trial glasses near their measured densities. So fast a quench leaves more disorder than a real glass has, and the composition may really crystallise or unmix.", "cell": "Number 3 of 6. One cell's values scatter about the glass's.", "atoms_in_the_cell": {"Se": 23, "Si": 37, "Te": 40}, "structure": {"method": "A learned potential's quench, last relaxed in r²SCAN+rVV10 by our DFT code.", "cubic_cell_side_angstrom": 15.019, "positions_angstrom": {"Se": [[2.71, 3.55, 10.6], [12.54, 10.44, 12.71], [13.39, 14.39, 4.11], [1.52, 10.31, 1.02], [12.44, 7.97, 7.81], [5.59, 14.76, 6.25], [2.48, 0.54, 8.17], [7.99, 7.23, 12.87], [3.54, 10.93, 5.17], [8.05, 12.61, 8.08], [7.79, 10.99, 12.66], [14.92, 13.49, 7.67], [7.14, 13.55, 0.29], [3.88, 12.45, 8.81], [11.78, 11.69, 7.91], [1.05, 3.76, 7.49], [14.79, 1.15, 10.03], [4.42, 13.18, 12.75], [2.51, 2.54, 0.06], [5.19, 10.26, 14.99], [5.66, 0.42, 10.04], [3.78, 13.44, 1.44], [14.95, 11.33, 4.56]], "Si": [[5.14, 12.55, 14.84], [10.67, 7.72, 9.32], [11.17, 8.23, 5.93], [1.89, 12.53, 0.5], [2.47, 12.1, 13.27], [11.34, 7.32, 2.35], [1.65, 3.62, 1.89], [9.82, 11.97, 6.78], [1.47, 10.11, 5.73], [0.03, 13.47, 5.39], [2.19, 7.97, 8.61], [9.2, 9.15, 12.45], [10.95, 9.41, 14.02], [6.51, 12.66, 6.34], [6.47, 2.33, 9.07], [11.03, 1.07, 11.05], [12.97, 14.82, 10.44], [13.92, 3.22, 10.4], [9.64, 5.76, 12.18], [10.4, 13.64, 13.55], [0.18, 0.08, 2.86], [5.06, 5.13, 3.02], [4.79, 11.25, 7.08], [2.88, 2.76, 8.44], [12.67, 13.82, 8.21], [8.94, 4.52, 10.35], [2.97, 6.45, 0.27], [11.28, 2.28, 13.08], [0.05, 13.91, 0.84], [3.0, 10.05, 14.3], [12.47, 12.5, 13.66], [0.79, 4.42, 9.68], [13.98, 13.69, 12.34], [8.53, 5.47, 3.9], [4.52, 14.59, 8.25], [10.22, 2.7, 9.55], [8.72, 12.2, 14.36]], "Te": [[8.54, 3.07, 3.31], [12.36, 7.58, 0.07], [13.41, 3.67, 12.83], [8.62, 1.78, 7.82], [9.06, 9.52, 6.21], [0.7, 5.81, 1.09], [8.77, 6.22, 8.43], [5.01, 3.45, 7.34], [12.18, 5.16, 3.33], [11.55, 0.4, 6.77], [12.38, 9.07, 3.89], [7.35, 12.13, 4.06], [14.54, 2.5, 2.54], [3.02, 6.94, 6.47], [4.17, 4.36, 14.4], [2.68, 7.82, 13.21], [3.14, 3.72, 3.93], [15.01, 0.4, 13.84], [9.77, 13.55, 4.82], [4.23, 8.34, 10.06], [9.36, 14.25, 11.33], [9.7, 4.03, 14.02], [2.04, 14.72, 4.5], [0.92, 7.78, 4.94], [6.55, 3.79, 1.43], [9.54, 9.81, 10.06], [12.26, 3.87, 8.61], [0.99, 10.16, 8.2], [0.77, 12.12, 11.42], [10.54, 5.62, 5.58], [10.89, 0.66, 15.0], [11.79, 6.83, 11.41], [0.37, 6.85, 10.0], [4.46, 7.38, 2.06], [13.02, 12.46, 1.1], [5.89, 9.17, 8.02], [8.82, 7.31, 2.21], [6.36, 6.1, 5.0], [6.68, 3.8, 11.09], [9.87, 10.63, 0.95]]}}, "density": {"method": "The volume that VASP's r²SCAN+rVV10 gave after the learned potential's quench.", "known_error": "It was about 4% under the measured density in 32 chalcogenide glasses and films.", "g_per_cm3": 3.9}, "thermal_conductivity": {"method": "Calculated by the harmonic theory of Allen and Feldman, in r²SCAN+rVV10 without spin, by our plane-wave PAW DFT code. That relaxed the cell's atoms again at its volume, to 0.003 eV/Å, and found its force constants by perturbation theory, at 300 eV and Γ. They were interpolated to 4×4×4 wavevectors, with the long-ranged forces of the Born charges. A mode's diffusivity sums its couplings to the others by the heat flux, and we gave that sum's delta function a Gaussian's standard deviation of 0.42 meV, which is four spacings of the lower half of the modes. The modes have Bose–Einstein statistics, and the structure is frozen at every temperature. Anharmonicity, the long free paths of sound waves, any electrons' heat and a film's interfaces are left out.", "known_error": "It usually reads low, and it failed its check on changes. For about 35 chalcogenide glasses and films at room temperature, it gave a median of about 0.75 of the measured value, and 0.6 to 1.15 for eight in ten. Most bulk selenides read about 0.7, as did Ge₂Sb₂Te₅, the best-measured film, while one laboratory's films and two Te-rich glasses mostly read high. It followed the changes among bulk Ge–Ga–Se glasses, but among like tellurides it did worse than assuming none. Other temperatures are unchecked, and many such glasses soften or crystallise below 600 K.", "at_300_k_w_per_m_k": 0.122, "along_x_y_and_z_at_300_k_w_per_m_k": [0.138, 0.141, 0.0886], "by_temperature_w_per_m_k": {"100 K": 0.104, "150 K": 0.112, "200 K": 0.118, "250 K": 0.121, "300 K": 0.122, "400 K": 0.125, "500 K": 0.126, "600 K": 0.126}}, "dielectric_response": {"method": "Perturbation theory in r²SCAN+rVV10 by our DFT code, on one shifted k-point, with the ions' part from the harmonic modes at Γ. One soft mode can dominate that part in a cell.", "known_error": "These weren't checked against measurements, and defect levels in a quenched cell's gap can inflate them. In 99 chalcogenide cells the electronic constant was a median 6% above that of a method in VASP, and the static one 9%. In this cell, the program warned that the k-points may be too few for this response.", "electronic_dielectric_constant": 6.75, "static_dielectric_constant": 8.62, "mean_born_charges_e": {"Se": -1.32, "Si": 1.64, "Te": -0.76}}, "run_times": ["r²SCAN+rVV10 relaxation, perturbation theory with a field and Allen–Feldman sums in our DFT code (100 atoms): 1,256 s on 16 vCPUs (AMD EPYC)."]}